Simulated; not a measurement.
{"material": "amorphous SiO₂/largely crystalline HfO₂ with an oxide layer of 75% Cs and 25% Mg", "family": "dipole layers between amorphous silica and largely crystalline hafnia", "design": {"dopant": "Cs", "codopant": "Mg", "share": 25}, "added_cations_1e14_per_cm2": {"Cs": 5.44, "Mg": 1.81}, "method": "Learned potentials made this structure. NEP89 quenched the two films, and PET-MAD relaxed them, and then, with every mass set to 25 u, melted the middle of the stack at 5000 K, held it at 3200 K for 4.5 ps, cooled it to 1400 K in 9 ps and then to 100 K, and relaxed it. r²SCAN at 500 eV (PAW, Γ point, dipole correction) then relaxed it for up to 12 steps, towards 0.12 eV/Å. Atoms tagged 0 stayed where the potentials put them, and those tagged 2 moved as one body. The undoped stacks' and crystalline oxides' values were calculated beforehand in the DFT code, with the same PAW files. A threshold shift is the vacuum step of a blank, which is the same stack with a layer of HfO₂, less this stack's.", "check_against_measurements": "This method missed its check: for six elements, differences between mean shifts were 0.32 V off, where 0.25 was allowed and predicting no change gives 0.44. That supports a large change's direction, and not its size. The other quantities are unchecked. No measured shift was compared for Cs.", "limits": "There is no silicon channel, gate metal or fixed charge, and the layer was put at the interface by hand. The potentials have no explicit long-range electrostatics. PET-MAD's energies favour large dipoles more than r²SCAN's do, so it probably exaggerates differences between layers. The slab's free faces can set its gap. The melt's height is fixed by an assumed volume for each oxide, which the added thickness mostly repeats.", "note": "This is one small glass. Its step scatters from glass to glass by 0.6 to 1.2 V, depending on the layer, so only the mean of many is a prediction. A state's shares are as the DFT code divides it among the atoms, and another division would give other shares.", "zero_of_the_shifts": "The blank only adds HfO₂ to HfO₂, which should shift nothing, yet its vacuum step lies 0.26 ± 0.05 V from that of the stack with no layer, for an unknown cause. So the zero of these shifts is unsure by about that much, and those from the blank were mostly more negative than the measured ones.", "threshold_shift_of_all_cells_V": {"mean": -1.752, "standard_error": 0.116, "cells": 122, "mean_from_the_stack_with_no_layer": -1.481}, "r2SCAN": {"vacuum_step_hafnia_less_silica_eV": 2.567, "slab_gap_eV": 1.455, "highest_filled_state_shares": {"O": 0.93, "Si": 0.0, "Hf": 0.07, "Mg": 0.0, "Cs": 0.0}, "lowest_empty_state_shares": {"O": 0.66, "Si": 0.3, "Hf": 0.0, "Mg": 0.0, "Cs": 0.03}, "threshold_shift_V": -4.389, "largest_force_left_eV_per_angstrom": 0.07, "dopants": {"Cs": {"effective_coordination_number": 5.2, "oxygen_bond_angstrom": 3.083, "share_of_its_oxygens_on_Si": 0.43, "share_of_its_oxygens_on_Hf": 0.64}, "Mg": {"effective_coordination_number": 4.21, "oxygen_bond_angstrom": 1.973, "share_of_its_oxygens_on_Si": 0.33, "share_of_its_oxygens_on_Hf": 0.67}}, "Si_O_Si_bridges": 45, "oxygens_on_one_Si": 6, "O_O_bonds": 0}, "structure_from_the_learned_potentials": {"cell_angstrom": [10.5, 10.5, 30.0], "elements": "O O Si O O O O O O Si Si Si Si O O Si O Si O O O Si Si O O Si O O Si O O O O Si O Si Si O O Si O O O O O O O O Si O O O Si O O O O Si Si Si Si O Si Si O O O O O Si O O Hf O O Hf O Hf Hf O O O Hf Hf O O Hf O Hf O Hf O O O Hf O Hf O O O O O Hf O O O O O O O O O O O O O O O O Hf O O Hf Hf O O O Hf O O Hf Hf O O O Hf O O Hf Hf O Hf Hf Hf O Mg Cs O Cs O Mg Cs Cs O Cs Cs O", "tags": "1100100101001000111011101110101010011110011010010110010101100001001110102121212121212111222222121111122122221112111121111112112222112222122121221111111111111", "positions_angstrom": [[8.847, 5.005, 15.903], [4.411, 8.759, 9.894], [0.344, 5.976, 6.266], [9.718, 9.804, 5.454], [4.391, 1.628, 9.752], [4.152, 6.838, 7.953], [7.251, 0.693, 5.339], [6.75, 5.443, 14.503], [0.529, 8.757, 7.573], [7.207, 0.429, 11.357], [0.458, 9.596, 8.945], [3.5, 6.407, 6.526], [5.253, 4.879, 14.336], [6.832, 5.11, 6.816], [0.654, 3.058, 7.997], [5.507, 4.121, 6.684], [6.9, 10.462, 9.831], [9.272, 8.652, 11.376], [7.705, 5.721, 9.112], [6.113, 8.684, 7.958], [1.858, 2.169, 10.263], [5.538, 2.803, 9.534], [7.565, 5.979, 10.719], [4.323, 5.068, 6.069], [10.387, 8.638, 12.445], [3.071, 8.936, 10.797], [5.509, 3.349, 13.669], [5.189, 3.599, 8.192], [0.577, 2.106, 9.279], [5.562, 2.706, 5.812], [6.065, 6.45, 11.207], [8.28, 10.356, 7.542], [8.219, 1.708, 11.606], [6.818, 10.139, 8.225], [4.544, 0.043, 5.422], [3.196, 1.454, 10.865], [5.16, 2.571, 12.323], [3.504, 7.748, 11.87], [9.664, 9.309, 9.896], [5.759, 1.071, 5.976], [3.595, 9.379, 7.573], [4.5, 5.816, 13.211], [7.164, 2.611, 9.475], [9.48, 6.137, 7.196], [3.557, 2.272, 12.228], [8.721, 3.647, 7.546], [3.735, 7.748, 5.564], [1.731, 8.869, 9.845], [0.486, 8.895, 5.939], [9.838, 2.764, 10.076], [8.599, 7.157, 11.119], [1.92, 6.02, 6.744], [4.563, 8.34, 8.377], [8.088, 4.458, 11.25], [1.916, 9.595, 5.494], [5.418, 3.536, 11.009], [0.292, 7.362, 5.37], [5.065, 7.142, 12.405], [8.312, 2.976, 10.585], [8.717, 0.44, 6.07], [3.476, 9.358, 5.944], [0.119, 4.393, 5.787], [10.071, 3.192, 6.781], [7.686, 6.148, 15.69], [9.642, 1.796, 6.069], [0.574, 0.648, 8.569], [5.837, 8.205, 13.28], [3.01, 10.443, 11.379], [5.903, 1.085, 12.147], [8.234, 5.179, 7.683], [7.965, 9.63, 12.008], [5.866, 0.78, 7.572], [6.618, 5.834, 23.135], [4.476, 0.667, 18.855], [4.869, 6.948, 22.844], [6.696, 6.871, 18.984], [6.617, 4.461, 24.607], [2.904, 1.923, 19.274], [1.371, 3.17, 24.235], [6.584, 5.424, 20.885], [3.12, 4.461, 24.606], [0.997, 2.843, 19.993], [8.37, 8.421, 24.23], [1.297, 7.751, 18.078], [1.372, 9.676, 22.648], [8.279, 10.095, 15.37], [8.405, 4.596, 20.615], [8.523, 2.763, 20.031], [3.118, 5.834, 23.132], [3.119, 9.711, 24.607], [10.119, 0.588, 23.131], [10.119, 4.464, 24.607], [3.12, 2.02, 24.661], [6.62, 7.27, 24.66], [1.302, 9.788, 20.46], [1.371, 4.425, 22.651], [9.885, 5.008, 17.633], [10.194, 5.429, 20.987], [2.727, 6.856, 16.93], [6.684, 10.488, 20.75], [4.943, 5.381, 18.695], [8.368, 4.426, 22.652], [8.37, 3.17, 24.234], [10.426, 8.549, 19.636], [10.119, 2.022, 24.659], [3.118, 7.27, 24.657], [4.869, 1.699, 22.844], [10.119, 7.273, 24.658], [6.706, 6.451, 16.918], [9.04, 0.14, 18.303], [0.669, 9.161, 16.775], [8.368, 9.675, 22.647], [7.679, 8.58, 18.201], [10.005, 0.35, 20.924], [7.88, 7.595, 20.445], [5.266, 8.181, 19.425], [8.369, 6.95, 22.843], [3.062, 5.9, 21.084], [1.339, 5.397, 18.576], [9.1, 9.048, 16.84], [2.547, 8.644, 19.425], [10.052, 2.972, 17.506], [10.014, 1.732, 19.128], [6.619, 0.585, 23.134], [8.292, 5.26, 18.722], [3.412, 3.462, 20.37], [10.118, 9.714, 24.6], [1.37, 8.42, 24.231], [4.869, 9.672, 22.65], [1.371, 1.702, 22.844], [8.456, 9.396, 20.082], [1.605, 4.662, 20.535], [4.87, 4.423, 22.649], [6.62, 2.02, 24.66], [6.62, 9.711, 24.606], [4.87, 8.418, 24.233], [1.332, 0.622, 18.893], [8.369, 1.701, 22.843], [3.119, 0.585, 23.135], [3.483, 5.068, 17.468], [1.369, 6.95, 22.842], [4.835, 9.852, 20.32], [10.118, 5.836, 23.135], [4.87, 3.169, 24.233], [10.028, 6.992, 17.299], [7.611, 8.866, 13.982], [8.524, 2.407, 14.665], [3.027, 3.086, 17.626], [2.195, 5.422, 10.145], [8.36, 7.518, 15.147], [4.698, 4.89, 20.654], [6.492, 2.481, 17.929], [1.002, 7.006, 14.387], [4.375, 4.722, 15.651], [1.617, 1.168, 15.791], [4.873, 8.904, 16.522], [3.075, 0.407, 21.021]]}, "structure_after_r2SCAN": {"cell_angstrom": [10.5, 10.5, 30.0], "elements": "O O Si O O O O O O Si Si Si Si O O Si O Si O O O Si Si O O Si O O Si O O O O Si O Si Si O O Si O O O O O O O O Si O O O Si O O O O Si Si Si Si O Si Si O O O O O Si O O Hf O O Hf O Hf Hf O O O Hf Hf O O Hf O Hf O Hf O O O Hf O Hf O O O O O Hf O O O O O O O O O O O O O O O O Hf O O Hf Hf O O O Hf O O Hf Hf O O O Hf O O Hf Hf O Hf Hf Hf O Mg Cs O Cs O Mg Cs Cs O Cs Cs O", "tags": "1100100101001000111011101110101010011110011010010110010101100001001110102121212121212111222222121111122122221112111121111112112222112222122121221111111111111", "positions_angstrom": [[8.742, 4.836, 15.709], [4.408, 8.769, 9.884], [0.344, 5.976, 6.266], [9.718, 9.804, 5.454], [4.382, 1.6, 9.699], [4.152, 6.838, 7.953], [7.251, 0.693, 5.339], [6.64, 5.37, 14.3], [0.529, 8.757, 7.573], [7.222, 0.357, 11.361], [0.458, 9.596, 8.945], [3.5, 6.407, 6.526], [5.154, 4.772, 14.25], [6.832, 5.11, 6.816], [0.654, 3.058, 7.997], [5.507, 4.121, 6.684], [6.903, 10.435, 9.822], [9.298, 8.607, 11.332], [7.729, 5.719, 9.102], [6.113, 8.684, 7.958], [1.856, 2.127, 10.256], [5.542, 2.769, 9.52], [7.557, 5.945, 10.714], [4.323, 5.068, 6.069], [10.54, 8.568, 12.25], [3.041, 8.877, 10.763], [5.47, 3.214, 13.668], [5.189, 3.599, 8.192], [0.578, 2.101, 9.278], [5.562, 2.706, 5.812], [6.036, 6.379, 11.121], [8.28, 10.356, 7.542], [8.203, 1.66, 11.576], [6.818, 10.139, 8.225], [4.544, 0.043, 5.422], [3.201, 1.393, 10.821], [5.167, 2.465, 12.315], [3.435, 7.627, 11.756], [9.631, 9.282, 9.834], [5.759, 1.071, 5.976], [3.595, 9.379, 7.573], [4.405, 5.654, 13.04], [7.173, 2.587, 9.43], [9.48, 6.137, 7.196], [3.56, 2.214, 12.172], [8.721, 3.647, 7.546], [3.735, 7.748, 5.564], [1.729, 8.878, 9.783], [0.486, 8.895, 5.939], [9.836, 2.74, 10.08], [8.586, 7.123, 11.117], [1.92, 6.02, 6.744], [4.563, 8.34, 8.377], [8.108, 4.43, 11.216], [1.916, 9.595, 5.494], [5.461, 3.442, 11.013], [0.292, 7.362, 5.37], [4.989, 7.013, 12.31], [8.296, 2.936, 10.574], [8.717, 0.44, 6.07], [3.476, 9.358, 5.944], [0.119, 4.393, 5.787], [10.071, 3.192, 6.781], [7.608, 6.006, 15.505], [9.642, 1.796, 6.069], [0.574, 0.648, 8.569], [5.704, 8.128, 13.151], [3.01, 10.389, 11.342], [5.894, 0.976, 12.126], [8.234, 5.179, 7.683], [8.003, 9.564, 11.988], [5.866, 0.78, 7.572], [6.454, 5.585, 22.933], [4.331, 0.417, 18.662], [4.705, 6.698, 22.642], [6.543, 6.661, 18.805], [6.452, 4.212, 24.405], [2.762, 1.686, 19.079], [1.206, 2.921, 24.033], [6.409, 5.216, 20.671], [2.956, 4.212, 24.404], [0.876, 2.59, 19.82], [8.205, 8.171, 24.028], [1.124, 7.518, 17.925], [1.207, 9.426, 22.446], [8.068, 9.934, 15.299], [8.226, 4.382, 20.432], [8.363, 2.552, 19.841], [2.953, 5.585, 22.93], [2.954, 9.462, 24.405], [9.955, 0.338, 22.929], [9.954, 4.214, 24.405], [2.955, 1.771, 24.459], [6.455, 7.021, 24.458], [1.146, 9.574, 20.261], [1.206, 4.176, 22.449], [9.72, 4.809, 17.488], [10.03, 5.186, 20.748], [2.529, 6.633, 16.714], [6.523, 10.258, 20.561], [4.781, 5.202, 18.48], [8.203, 4.176, 22.45], [8.205, 2.921, 24.032], [10.254, 8.356, 19.414], [9.955, 1.773, 24.457], [2.954, 7.02, 24.455], [4.705, 1.45, 22.642], [9.955, 7.024, 24.456], [6.614, 6.324, 16.709], [8.902, -0.033, 18.114], [0.519, 8.915, 16.574], [8.203, 9.426, 22.445], [7.485, 8.424, 18.06], [9.853, 0.135, 20.715], [7.774, 7.343, 20.243], [5.106, 7.953, 19.27], [8.204, 6.7, 22.641], [2.884, 5.669, 20.866], [1.195, 5.171, 18.373], [8.942, 8.891, 16.762], [2.384, 8.421, 19.213], [9.9, 2.779, 17.335], [9.864, 1.533, 18.98], [6.454, 0.335, 22.932], [8.09, 5.005, 18.512], [3.282, 3.26, 20.106], [9.954, 9.464, 24.398], [1.206, 8.171, 24.029], [4.704, 9.423, 22.448], [1.206, 1.452, 22.642], [8.282, 9.173, 19.952], [1.438, 4.42, 20.369], [4.706, 4.174, 22.447], [6.455, 1.771, 24.458], [6.455, 9.462, 24.404], [4.705, 8.169, 24.031], [1.181, 0.401, 18.672], [8.204, 1.452, 22.641], [2.954, 0.335, 22.933], [3.273, 4.853, 17.343], [1.204, 6.701, 22.64], [4.678, 9.62, 20.164], [9.954, 5.586, 22.933], [4.706, 2.92, 24.031], [9.807, 6.796, 17.175], [7.409, 8.732, 13.959], [8.448, 2.165, 14.735], [2.895, 2.839, 17.394], [1.872, 5.184, 11.195], [8.307, 7.336, 14.901], [4.536, 4.686, 20.459], [6.297, 2.266, 17.81], [0.737, 6.866, 14.403], [4.219, 4.624, 15.504], [1.454, 0.937, 15.718], [4.615, 8.76, 16.476], [2.905, 0.192, 20.802]]}, "run_times": ["melt and quench of 2 cells with the learned potential PET-MAD, 64 runs (157 atoms): 2,923 to 5,324 s each on 4 vCPUs (AMD EPYC, Intel Xeon).", "r²SCAN relaxation, 126 runs (157 atoms): 111 to 1,093 s each on 16 vCPUs (AMD EPYC, Intel Xeon).", "HSE06 single point, 4 runs (157 atoms): 379 to 848 s each on 16 vCPUs (AMD EPYC, Intel Xeon)."]}